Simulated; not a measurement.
{"formula": "Ca6Au3Zn", "space_group": "P2_1/m", "property": "plasma frequency and Fermi velocity", "method": {"name": "r²SCAN", "program": "The DFT code and BoltzTraP2 26.3.1", "known_error": "In our tests on 28 metals, its plasma frequencies missed the measured ones by 13% in the median and were mostly too high, most of all in the magnets Fe and FeSn, at 1.7 and 2.6 times the measured."}, "notes": ["BoltzTraP2 interpolated the bands from 1984 irreducible k-points. The sums over the Fermi surface are at 300 K, without spin–orbit coupling. The plasma frequency is Drude's, unscreened. All electrons are taken to have one mean free path λ, which isn't calculated. Correlations that make electrons heavier are left out."], "values": {"plasma_frequency_eV": 2.35, "rms_fermi_velocity_1e5_m_per_s": 3.15, "resistivity_times_mean_free_path_1e-16_ohm_m2": 30.5, "lowest_plasma_frequency_eV": 1.95, "highest_plasma_frequency_eV": 2.75, "resistivity_times_mean_free_path_along_best_axis_1e-16_ohm_m2": 24.0, "resistivity_times_mean_free_path_along_worst_axis_1e-16_ohm_m2": 41.4}, "structure": {"cell": {"a": 10.932, "b": 4.39, "c": 12.986, "beta": 110.87}, "sites": [["Ca", "2e", 0.0249, 0.25, 0.3886], ["Ca", "2e", 0.0744, 0.25, 0.9094], ["Ca", "2e", 0.3945, 0.25, 0.573], ["Ca", "2e", 0.658, 0.25, 0.9033], ["Ca", "2e", 0.6595, 0.25, 0.2018], ["Ca", "2e", 0.7533, 0.25, 0.6754], ["Au", "2e", 0.1431, 0.25, 0.1639], ["Au", "2e", 0.3989, 0.25, 0.9653], ["Au", "2e", 0.802, 0.25, 0.4636], ["Zn", "2e", 0.4144, 0.25, 0.285]], "relaxed_in": "r²SCAN", "starting_structure": "a calculated one from the Alexandria database"}, "ground_state": {"method": "r²SCAN", "program": "dft", "energy_above_hull_meV_per_atom": 79, "magnetic_order": "none"}, "notes_on_the_results": {"notes": ["The plasma frequency is 2.75 eV along b, 2.30 at 7° from the normal to the bc plane and 1.95 at 7° from c, with a root mean square of 2.35. On their own k-mesh, these sums have 0.62 states per eV and atom at the Fermi level.", "The resistivity times λ is 24.0 × 10⁻¹⁶ Ω m² along b, 30.7 at 10° from the normal to the bc plane and 41.4 at 10° from c, with a harmonic mean of 30.5."]}, "run_times": {"this_property": ["r²SCAN single point with band energies, 11 runs (20 atoms, 84 k-points): from 13 s (bands at 44 k-points) to 1.9 min (bands at 662 k-points) on 16 vCPUs, summing to 11 min.", "BoltzTraP2, band interpolation and Boltzmann transport, 5 runs (20 atoms, 11 bands): from 3 s (44 irreducible k-points) to 19 s (1,984 irreducible k-points) on 4 vCPUs (AMD EPYC), summing to 35 s.", "Together these used 2.9 vCPU-hours."]}}